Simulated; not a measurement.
{"formula": "ScRu2RhGa4", "space_group": "R-3m", "property": "optical response and colour of a metal", "method": {"name": "r²SCAN", "program": "dft", "known_error": "In our tests on 21 metals, its reflectance near 633 nm missed the measured one by 4 percentage points in the median, but by 19 to 28 in copper, TiN and AuAl₂, and in an earlier test by 38 in VN."}, "notes": ["The spectrum is that of independent particles, without local fields or spin–orbit coupling. The free electrons' damping isn't calculated, but taken as 0.1 eV. The transitions between bands are smeared by 0.1 eV, and their lifetimes, which would smooth peaks and dips, are left out.", "A reflectance is a flat surface's at normal incidence, and the colour is that of its mirror reflection in daylight. They and ε are means over polarisations. The film is free-standing and has that mean ε, and the sunlight is AM1.5G. The sphere is far smaller than the wavelength, and a value for a range is a mean over photon energy. The dip is the lowest clear local minimum from 390 to 750 nm, and its place is only rough.", "The lowest plasmon is taken as the first energy at which ε₁ rises through zero with an ε₂ under 2, or under 5 if that zero is sharp. The strongest peak of energy loss can lie far higher. Over 8 eV ε₁ often grazes zero, so the plasmon can be many eV wide, and another zero could have counted. Its energy hasn't been tested against measurement."], "values": {"unscreened_plasma_energy_of_free_electrons_eV": 4.61, "least_unscreened_plasma_energy_over_polarisations_eV": 2.6, "polarisation_of_plasmon_and_onset": "across c", "lowest_plasmon_eV": 18.68, "interband_onset_eV": null, "reflectance_percent": {"450 nm": 53, "550 nm": 51, "633 nm": 51, "650 nm": 52}, "permittivity_at_633_nm": {"ε1": 2.9, "ε2": 20}, "dip_in_reflectance": {"wavelength_nm": 580, "reflectance_percent": 49}, "interband_ε2": {"0.5 eV": 19, "0.75 eV": 21, "1 eV": 24, "1.25 eV": 22, "1.5 eV": 22, "2 eV": 19, "3 eV": 13, "5 eV": 11}, "colour_CIELAB": {"L*": 77, "a*": -2, "b*": -1, "C*": 2}, "sunlight_absorbed_by_an_opaque_piece_percent": 45, "daylight_through_a_10_nm_film_percent": 22, "width_of_hyperbolic_range_eV": 0.0, "absorption_of_a_small_sphere_in_water_um2_per_um3": {"400 to 700 nm": 14, "700 to 1350 nm": 5.8}, "mean_interband_ε2_from_800_to_2500_nm": 22}, "structure": {"cell": {"a": 4.296, "c": 21.739}, "sites": [["Sc", "3a", 0, 0, 0], ["Ru", "6c", 0, 0, 0.2509], ["Rh", "3b", 0, 0, 0.5], ["Ga", "6c", 0, 0, 0.1308], ["Ga", "6c", 0, 0, 0.3833]], "relaxed_in": "r²SCAN", "starting_structure": "a calculated one from the Alexandria database"}, "ground_state": {"method": "r²SCAN", "program": "dft", "energy_above_hull_meV_per_atom": 91, "magnetic_order": "none"}, "notes_on_the_results": {"notes": ["The free electrons' plasma energy is 4.61 eV (5.3 across c and 2.6 along c). The plasmon is given for light polarised across c, where the crystal conducts best. That polarisation's ε₁ first rises through zero at 1.17 eV, but with an ε₂ of 15 that is too damped to count as a plasmon. The lowest zero that is sharp, or has little loss, is the plasmon at 18.68 eV.", "Up to 8 eV, the mean ε₂ of the transitions between bands has a local peak of 25 at 0.9 eV. For light polarised across c, the ε₂ of the transitions between bands is already over 1 at 0.3 eV, the lowest energy that is looked at, so no onset is given. A clear window, in which it stays under 1 just above the plasmon, is looked for only where the plasmon lies under 5 eV.", "At 633 nm, by axis, ε is 4.7 + 20i across c and −0.69 + 19i along c. Depending on the polarisation, it reflects 50% across c and 53% along c, a contrast of 3 points.", "The absorption of a small sphere of it in water has no strong, clear peak between 0.5 and 5 eV, but rises to 41 μm² per μm³ by 5 eV. The sphere's plasmon needs ε₁ near −3.5 and a small ε₂.", "From 0.47 eV to 1.17 eV, ε₁ is negative for one polarisation and positive for another, and that is the widest of several such stretches. But to count as hyperbolic it has to be larger in size than ε₂ in both, and no such range is 0.05 eV wide. Within that stretch it comes nearest at 0.64 eV, where ε is −45 + 26i across c and 25 + 35i along c."]}, "run_times": {"this_property": ["r²SCAN single point with independent-particle optics (8 atoms, 500 k-points, 114 bands, k·p interpolation between the k-points): 61 s on 4 vCPUs (Intel Xeon)."]}}